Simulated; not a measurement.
{"formula": "Dy3Se4", "space_group": "I-43d", "property": "relaxed structure and formation energy", "method": {"name": "r²SCAN", "program": "our DFT code", "known_error": "On compounds of trivalent lanthanides with 4f in the core in our tests, it missed measured volumes by 1.5% and five formation enthalpies by 0.1 eV per atom on average. Its competing phases and elements may have used any of our builds. Put on one zero, their energies agreed within 0.13 meV per atom in nine of ten, but about one magnetic run in fifty ended in another state."}, "notes": ["A learned potential took the relaxation's first steps, and DFT finished it. No distortion of lower symmetry was looked for, except any that an order of spins or orbitals brings, so the crystal may be unstable against one.", "The hull is built from a list of measured and predicted phases of these elements, in the same method. Most of those were relaxed by a learned potential and then loosely by DFT, which in a few left the potential's cell as it was.", "The states at the Fermi level are averaged over about 0.1 eV.", "A real form can lie above another if it is made at high pressure or temperature. DFT can also misrank two forms, as r²SCAN puts rutile above anatase, and hcp Co above bcc.", "Dy is calculated as trivalent, with its 4f electrons held in the core, so their moment and levels are left out. Its PAW file is pslibrary's, regenerated with an added f projector that was set by agreement with VASP.", "Holding 4f in the core leaves false steps in formation energy from one lanthanide to the next. The energy above the hull mostly cancels these steps. A frozen 4f shell overstates the lanthanides' contraction."], "structure": {"cell": {"a": 8.655}, "sites": [["Dy", "12a", 0.375, 0, 0.25], ["Se", "16c", 0.0705, 0.0705, 0.0705]], "relaxed_in": "r²SCAN", "before_relaxation": {"source": "a calculated one from the Materials Project", "space_group": "I-43d", "cell": {"a": 8.686}, "sites": [["Dy", "12a", 0.375, 0, 0.25], ["Se", "16c", 0.0716, 0.0716, 0.0716]]}}, "values": {"formation_energy_eV_per_atom": -2.057, "energy_above_hull_meV_per_atom": 124, "band_gap_eV": 0.0, "states_at_fermi_level_per_eV_per_atom": 0.66, "unenhanced_sommerfeld_coefficient_mJ_per_K2_per_mol_of_atoms": 1.55, "density_g_per_cm3": 8.23, "volume_Å3_per_atom": 23.15, "magnetic_order_without_4f_moments": "none", "dimensions_of_bonding": 3, "is_polar": false, "nearest_neighbours_Å": {"Dy–Se": 2.88}, "neighbours": {"Dy": "8 Se (4 at 2.88 and 4 at 3.12 Å)", "Se": "6 Dy (3 at 2.88 and 3 at 3.12 Å)"}, "lowest_mixture_of_other_formulas": [{"formula": "Dy5Se6", "space_group": "C2/m", "share_of_atoms": 0.524, "formation_energy_eV_per_atom": -2.153, "structure_is_from": "Alexandria"}, {"formula": "Dy2Se3", "space_group": "Fddd", "share_of_atoms": 0.476, "formation_energy_eV_per_atom": -2.2, "structure_is_by_analogy": true}], "energy_above_that_mixture_meV_per_atom": 118}, "notes_on_the_results": {"notes": ["Through its 8 Se, Dy shares faces with 8 Dy, edges with 4 Dy, and corners with 8 Dy.", "The formation energy is relative to hcp Dy (taken without spin, though weak 5d moments would lower that metal by about 20 meV per atom in r²SCAN with 4f frozen) and trigonal Se.", "The crystal lies 124 meV per atom above another structure of this formula, one built by analogy with a form of Dy₃Se₂S₂, in space group C2/m. That structure has a formation energy of −2.181 eV per atom and 26.9 Å³ per atom, and is listed with 7 atoms in its primitive cell. On its own mesh of k-points, that structure's gap is zero in r²SCAN.", "The relaxed crystal is itself among the listed phases, one from the Materials Project, and the Materials Project or the COD lists a sample in its space group.", "No lower state came from starting with parallel or opposed spins."]}, "run_times": {"relaxation_and_ground_state": ["Our DFT code, r²SCAN single point, 9 runs (14 atoms): from 13 s (128 k-points, light settings) to 38 s (5×5×5 k-mesh, spin-polarised, light settings) on 4 vCPUs (AMD EPYC), summing to 3.3 min.", "Our DFT code, r²SCAN single point, 3 runs (spin-polarised, light settings): from 16 s (14 atoms, 5×5×5 k-mesh) to 57 s (28 atoms, 64 k-points) on 16 vCPUs (AMD EPYC), summing to 1.7 min.", "Our DFT code, r²SCAN relaxation (14 atoms, 5×5×5 k-mesh, 5 steps): 9 s on 16 vCPUs (AMD EPYC).", "Our DFT code, r²SCAN single point with band energies (14 atoms, 6×6×6 k-mesh, bands at 47 k-points): 15 s on 16 vCPUs (AMD EPYC).", "Together these used 47 vCPU-minutes."]}}